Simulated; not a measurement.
{"formula": "Sc2PdSn", "space_group": "P2_1/m", "property": "Mössbauer parameters", "of": {"nucleus": "119Sn"}, "method": {"name": "r²SCAN", "program": "dft", "known_error": "In our tests its isomer shifts missed 27 measured ones by 0.12 mm/s on average, and its splittings were typically a quarter off, and too large for tin(II)."}, "notes": ["The parameters are for atoms at rest. Velocities are for the γ ray of 23.87 keV. The splitting has the sign of eQVzz, for the excited level's tabulated quadrupole moment Q of −132 mb (Stone, IAEA, INDC(NDS)-0833, 2021).", "The isomer shift is against CaSnO₃ or SnO₂, from the density at the nucleus by a straight line that is fitted to the measured shifts of 27 sites. How well it ranks similar crystals hasn't been tested.", "Spin–orbit coupling is left out, which can move the gradients at and beside Sn. In our tests it moved some heavy elements' by next to nothing, and Bi's in Bi₂Se₃ by over half."], "values": {"sites": {"Sn": {"isomer_shift_mm_per_s": 1.78, "quadrupole_splitting_mm_per_s": -0.82, "Vzz_1e21_V_per_m2": 9.89, "asymmetry": 0.07, "Vzz_axis": "along c (towards a neighbouring Pd)"}}}, "structure": {"cell": {"a": 5.715, "b": 4.438, "c": 7.113, "beta": 111.69}, "sites": [["Sc", "2e", 0.172, 0.25, 0.4365], ["Sc", "2e", 0.2506, 0.25, 0.9202], ["Pd", "2e", 0.6442, 0.25, 0.3132], ["Sn", "2e", 0.6933, 0.25, 0.7755]], "relaxed_in": "r²SCAN", "starting_structure": "a guess, made by putting other elements into a known structure and scaling its cell"}, "ground_state": {"method": "r²SCAN", "program": "dft", "energy_above_hull_meV_per_atom": 28, "magnetic_order": "none"}, "notes_on_the_results": {"notes": ["By Löwdin's projections, Sn's valence shell holds 1.45 s and 3.51 p electrons, of which the p orbital along the axis of Vzz holds 1.12 electrons, and the two across it 1.20 each on average. These counts move charge from anions to cations, so they compare only between sites with like neighbours, and to about 0.03 electron. In our tests an imbalance of under 0.2 electron followed the gradient poorly. In a few test crystals an s electron was worth about +3.6 mm/s of shift, and a p electron −0.4."]}, "run_times": {"this_property": ["r²SCAN single point with electric field gradients, 2 runs (8 atoms): 18 s (1,080 k-points) and 29 s (2,288 k-points) on 16 vCPUs (AMD EPYC).", "r²SCAN single point (8 atoms, 504 k-points): 17 s on 16 vCPUs (AMD EPYC).", "Together these used 17 vCPU-minutes."]}}